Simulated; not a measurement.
{"material": "amorphous Zr₀.₉La₀.₁O₁.₄₂N₀.₃₅ on monolayer WS₂", "family": "amorphous insulators on monolayer channels", "design": {"channel": "WS2", "host": "Zr", "guest": "La", "share": 0.1, "nitrogen": 0.2}, "what": "one periodic stack of amorphous Zr₀.₉La₀.₁O₁.₄₂N₀.₃₅ and monolayer WS₂, with two interfaces", "formula": "La4W12Zr36H8N14O61S24", "method": "A stack is periodic, with one perfect trigonal prismatic sheet of 12 formula units between the two faces of a film of the insulator. The film was melted and quenched alone by the learned potential PET-MAD, with every mass set to 25 u, and four hydrogens on each face, which extra anions balance (two H₂O in an oxide). Restraints kept it within 21 Å, the anions apart, and each hydrogen on an anion near its face. That potential, with D3's dispersion, laid the sheet on the film and set the stack's height. Then r²SCAN+rVV10 relaxed its atoms for up to about eight steps at Γ, and r²SCAN at one other k-point lined up the sheet and the film's middle by the potentials at their atoms. The insulator's edges are medians over 6 cells of the glass alone, which PET-MAD quenched and r²SCAN relaxed. They are from PBE0 with 1/ε∞ of exact exchange, in one snapshot of PET-MAD's zero-point and 300 K vibrations. The sheet is cut from the 2H crystal, as r²SCAN+rVV10 relaxes that. Its edges are the free sheet's in HSE06, each moved as spin–orbit coupling moves r²SCAN's. The code is our DFT code, but for the crystal, the spin–orbit shifts and the glass's ε∞, which are VASP's.", "check_against_measurements": {"summary": "This method failed its check, against 20 barriers for holes by photoemission on MoS₂ and WS₂ of one or more layers. A change of insulator was 1.31 eV off (root mean square), where 0.5 was allowed and predicting no change gives 1.28. The values were 1.0 eV off, and the worst, one each of TiO₂ and ZnO, 2.5 eV. Three changes of channel on silica were 0.95 eV off, against 0.57. Six conduction edges by internal photoemission were from 0.4 eV too low to 1.4 eV too high. These figures are from before hydrogen was tethered to the anions in the melt. The channel's gap, which the barrier for electrons subtracts, is unchecked, as are the density, the permittivity and the bonds.", "properties": {}}, "caveats": ["The barriers rest on the dipoles of the film's faces, which the potential and the assumed amount of hydrogen set, and the standard errors leave that out. The potential feels no long-range field, and nothing keeps a film unpolarised. So a stack's barriers are for the film's middle, between faces whose own can differ by 2 eV. An insulator that is grown on a sheet may meet it quite differently, and its screening of the sheet's gap isn't included.", "A stack has a gap if r²SCAN gives it over 0.3 eV at its one k-point. The others are averaged in, and the mean is unsound if they are the majority.", "By our own rule, a cell is partly crystallised if its cations' strongest Bragg peak is over half a perfect crystal's. Glassy ones have 0.15 to 0.4 of it, and some lie between.", "The hybrid's gaps of these glasses can miss those of real films by about 2 eV either way. Silica's is 9.9 eV against a measured 8.9 (Afanas'ev and Stesmans, 2000).", "The quick quench leaves defects in some films, such as molecules of water, or silicon with under four anions."], "against_photoemission": "This very pair wasn't compared. In the check's ZrO₂ on monolayer WS₂, the barrier for holes is 0.57 eV below one group's measured value. Nitrogen moves the valence edge, and this design may miss by another amount.", "this_stack": {"electron_barrier_ev": 1.466, "hole_barrier_ev": 0.576, "r2scan_gap_at_one_k_point_ev": 1.705}, "mean_of_all_stacks": {"electron_barrier_ev": 1.649, "hole_barrier_ev": 0.398, "percent_with_a_gap": 100.0}, "partly_crystallised": false, "strongest_bragg_peak_of_the_cations": 0.242, "closest_pair_across_without_hydrogen": {"atoms": "S–N", "angstrom": 3.23}, "hydrogens_on_no_anion": 0, "quench_ps": 14.1, "structure_from_learned_potential": {"lattice_angstrom": [[10.97, 0.0, 0.0], [-5.485, 9.5, 0.0], [0.0, 0.0, 25.61]], "sites_fractional": [["W", 0.1796, 0.6598, 0.0589], ["S", 0.8471, 0.3272, 0.9976], ["S", 0.8451, 0.3261, 0.1198], ["W", 0.3475, 0.9929, 0.0572], ["S", 0.0135, 0.6597, 0.9978], ["S", 0.0131, 0.6608, 0.1199], ["W", 0.1795, 0.1604, 0.0577], ["S", 0.846, 0.8267, 0.9979], ["S", 0.8473, 0.8266, 0.1199], ["W", 0.3461, 0.4939, 0.0584], ["S", 0.0116, 0.1596, 0.9978], ["S", 0.0144, 0.1601, 0.1204], ["W", 0.5129, 0.8261, 0.059], ["S", 0.1786, 0.4929, 0.9978], ["S", 0.1796, 0.4934, 0.1199], ["W", 0.5128, 0.3262, 0.0578], ["S", 0.1791, 0.9928, 0.9967], ["S", 0.1824, 0.9945, 0.1175], ["W", 0.6797, 0.6601, 0.0591], ["S", 0.3464, 0.3277, 0.9967], ["S", 0.3455, 0.3268, 0.1182], ["W", 0.8465, 0.9929, 0.0593], ["S", 0.5137, 0.6603, 0.9979], ["S", 0.5127, 0.6596, 0.1205], ["W", 0.68, 0.1595, 0.0581], ["S", 0.3464, 0.8247, 0.9972], ["S", 0.3464, 0.8278, 0.1195], ["W", 0.8466, 0.4933, 0.0588], ["S", 0.5142, 0.1604, 0.9965], ["S", 0.5131, 0.1587, 0.118], ["W", 0.0128, 0.8261, 0.0582], ["S", 0.6801, 0.494, 0.9979], ["S", 0.679, 0.4926, 0.1195], ["W", 0.0127, 0.3264, 0.0591], ["S", 0.6801, 0.992, 0.9979], ["S", 0.6793, 0.9935, 0.12], ["Zr", 0.1659, 0.7813, 0.5682], ["N", 0.3679, 0.3948, 0.7339], ["O", 0.3487, 0.5723, 0.3396], ["Zr", 0.5546, 0.2462, 0.428], ["Zr", 0.8266, 0.9207, 0.3715], ["Zr", 0.0513, 0.1893, 0.7218], ["La", 0.1072, 0.5, 0.6624], ["O", 0.8853, 0.1588, 0.2626], ["Zr", 0.3936, 0.2119, 0.7275], ["Zr", 0.4387, 0.6581, 0.5787], ["N", 0.5957, 0.7895, 0.7159], ["Zr", 0.6785, 0.9535, 0.6617], ["O", 0.0299, 0.0099, 0.3378], ["O", 0.6398, 0.1293, 0.4587], ["N", 0.4922, 0.3105, 0.4922], ["O", 0.2039, 0.1512, 0.4984], ["Zr", 0.0584, 0.9352, 0.6393], ["O", 0.2295, 0.2961, 0.2897], ["Zr", 0.6002, 0.4911, 0.5419], ["O", 0.761, 0.1424, 0.6127], ["N", 0.465, 0.2663, 0.2193], ["O", 0.0131, 0.4076, 0.3339], ["O", 0.9955, 0.0299, 0.7807], ["O", 0.7062, 0.4279, 0.5849], ["Zr", 0.5911, 0.9911, 0.528], ["O", 0.9828, 0.3944, 0.5789], ["O", 0.0611, 0.6445, 0.3992], ["Zr", 0.4286, 0.9198, 0.3245], ["N", 0.838, 0.6232, 0.8864], ["Zr", 0.6535, 0.2534, 0.6276], ["N", 0.7404, 0.3818, 0.2882], ["O", 0.544, 0.8681, 0.5952], ["Zr", 0.1698, 0.5995, 0.3472], ["N", 0.968, 0.7429, 0.5895], ["O", 0.2962, 0.1958, 0.8117], ["O", 0.3509, 0.0627, 0.4423], ["Zr", 0.1209, 0.8789, 0.2961], ["O", 0.93, 0.9936, 0.6029], ["O", 0.7255, 0.4293, 0.3958], ["O", 0.0899, 0.7657, 0.8128], ["O", 0.9531, 0.6874, 0.2911], ["N", 0.3546, 0.7906, 0.3936], ["O", 0.5643, 0.0387, 0.6887], ["O", 0.24, 0.5263, 0.4569], ["O", 0.2203, 0.9928, 0.5846], ["Zr", 0.5555, 0.7007, 0.3062], ["Zr", 0.8242, 0.241, 0.3174], ["Zr", 0.9479, 0.1922, 0.5802], ["O", 0.7143, 0.0289, 0.8094], ["O", 0.5367, 0.1301, 0.5626], ["Zr", 0.2865, 0.3546, 0.4759], ["Zr", 0.3644, 0.4113, 0.8133], ["Zr", 0.7737, 0.5855, 0.3273], ["O", 0.4441, 0.4934, 0.4229], ["O", 0.6087, 0.7829, 0.3792], ["O", 0.1804, 0.9168, 0.3745], ["Zr", 0.772, 0.9129, 0.7725], ["Zr", 0.8166, 0.6028, 0.6469], ["O", 0.1612, 0.0857, 0.6971], ["O", 0.7606, 0.7779, 0.3038], ["Zr", 0.3536, 0.0998, 0.5238], ["O", 0.3369, 0.8967, 0.5132], ["Zr", 0.0508, 0.1301, 0.2726], ["N", 0.8243, 0.1062, 0.3763], ["O", 0.2983, 0.9795, 0.741], ["O", 0.2239, 0.7539, 0.2967], ["O", 0.0588, 0.2807, 0.5026], ["O", 0.5189, 0.845, 0.2779], ["O", 0.2503, 0.4849, 0.8392], ["O", 0.5949, 0.1244, 0.3347], ["O", 0.8275, 0.7543, 0.7893], ["O", 0.2386, 0.7922, 0.6429], ["N", 0.0835, 0.9878, 0.2365], ["Zr", 0.5181, 0.24, 0.2924], ["O", 0.4014, 0.485, 0.5354], ["Zr", 0.7268, 0.5346, 0.7884], ["O", 0.0684, 0.659, 0.4969], ["O", 0.844, 0.7073, 0.393], ["O", 0.0796, 0.8841, 0.4736], ["La", 0.7546, 0.225, 0.7619], ["Zr", 0.8798, 0.5778, 0.4429], ["O", 0.5525, 0.5052, 0.3088], ["Zr", 0.0798, 0.4812, 0.5112], ["Zr", 0.0521, 0.877, 0.764], ["O", 0.3504, 0.0269, 0.2864], ["N", 0.8407, 0.065, 0.7114], ["Zr", 0.22, 0.8249, 0.4412], ["Zr", 0.8563, 0.1793, 0.453], ["O", 0.9328, 0.9911, 0.4391], ["Zr", 0.1393, 0.0466, 0.42], ["N", 0.6127, 0.6218, 0.6096], ["O", 0.8531, 0.452, 0.7994], ["O", 0.0299, 0.3565, 0.7445], ["O", 0.5663, 0.5158, 0.831], ["La", 0.1054, 0.5624, 0.8075], ["Zr", 0.4401, 0.6802, 0.4311], ["La", 0.8812, 0.864, 0.5217], ["O", 0.8996, 0.3909, 0.4634], ["O", 0.2344, 0.6272, 0.5634], ["O", 0.2422, 0.6697, 0.7356], ["Zr", 0.3563, 0.8593, 0.7057], ["O", 0.3509, 0.5784, 0.6472], ["O", 0.5211, 0.7784, 0.4986], ["O", 0.4415, 0.2593, 0.3632], ["N", 0.7962, 0.0511, 0.5177], ["O", 0.8261, 0.4215, 0.6694], ["N", 0.9661, 0.7763, 0.6941], ["O", 0.0744, 0.2681, 0.6455], ["O", 0.481, 0.2395, 0.6573], ["Zr", 0.3534, 0.3848, 0.3508], ["O", 0.5793, 0.2959, 0.7645], ["Zr", 0.515, 0.5842, 0.6895], ["O", 0.6808, 0.5564, 0.7109], ["O", 0.7591, 0.6189, 0.4955], ["O", 0.2026, 0.2555, 0.404], ["H", 0.5157, 0.3491, 0.1948], ["H", 0.7806, 0.416, 0.2515], ["H", 0.3746, 0.1927, 0.2023], ["H", 0.0881, 0.9642, 0.1984], ["H", 0.2935, 0.134, 0.8388], ["H", 0.8269, 0.5295, 0.8955], ["H", 0.9234, 0.6929, 0.8659], ["H", 0.7521, 0.6332, 0.8879]]}, "structure_after_r2scan": {"lattice_angstrom": [[10.97, 0.0, 0.0], [-5.485, 9.5, 0.0], [0.0, 0.0, 25.61]], "sites_fractional": [["W", 0.1741, 0.646, 0.0458], ["S", 0.8404, 0.3133, 0.9841], ["S", 0.84, 0.3123, 0.1068], ["W", 0.3405, 0.9793, 0.0451], ["S", 0.008, 0.6461, 0.9847], ["S", 0.0072, 0.6464, 0.107], ["W", 0.173, 0.1459, 0.045], ["S", 0.8401, 0.8131, 0.9845], ["S", 0.8403, 0.813, 0.1069], ["W", 0.3401, 0.4796, 0.045], ["S", 0.0064, 0.1462, 0.9839], ["S", 0.0071, 0.1463, 0.1067], ["W", 0.5072, 0.8129, 0.0453], ["S", 0.1733, 0.4797, 0.984], ["S", 0.1739, 0.4791, 0.1068], ["W", 0.506, 0.3115, 0.0456], ["S", 0.1733, 0.9791, 0.9839], ["S", 0.1743, 0.9798, 0.1063], ["W", 0.6733, 0.646, 0.0456], ["S", 0.3401, 0.3126, 0.9838], ["S", 0.3389, 0.3126, 0.1062], ["W", 0.8401, 0.9798, 0.0455], ["S", 0.5073, 0.6463, 0.9839], ["S", 0.5064, 0.6459, 0.1067], ["W", 0.6733, 0.1459, 0.0452], ["S", 0.3402, 0.8121, 0.984], ["S", 0.3409, 0.8133, 0.1068], ["W", 0.8402, 0.4793, 0.0458], ["S", 0.5068, 0.146, 0.9838], ["S", 0.5067, 0.145, 0.1065], ["W", 0.007, 0.8128, 0.0454], ["S", 0.6721, 0.4781, 0.985], ["S", 0.6729, 0.4788, 0.107], ["W", 0.007, 0.313, 0.0454], ["S", 0.6737, 0.9794, 0.984], ["S", 0.6734, 0.9797, 0.1067], ["Zr", 0.1709, 0.7851, 0.5727], ["N", 0.3649, 0.3957, 0.7391], ["O", 0.3485, 0.5751, 0.3425], ["Zr", 0.5598, 0.2485, 0.4301], ["Zr", 0.8272, 0.9225, 0.3759], ["Zr", 0.052, 0.1929, 0.7259], ["La", 0.1088, 0.5032, 0.6667], ["O", 0.8931, 0.1715, 0.2647], ["Zr", 0.394, 0.214, 0.7321], ["Zr", 0.4426, 0.6603, 0.5836], ["N", 0.5924, 0.7932, 0.7216], ["Zr", 0.6759, 0.9546, 0.6669], ["O", 0.0326, 0.0095, 0.3419], ["O", 0.6454, 0.1323, 0.462], ["N", 0.4982, 0.3147, 0.4949], ["O", 0.2073, 0.1523, 0.4999], ["Zr", 0.0641, 0.9381, 0.6433], ["O", 0.2369, 0.2923, 0.2933], ["Zr", 0.605, 0.4962, 0.5453], ["O", 0.7598, 0.1422, 0.6162], ["N", 0.4668, 0.2694, 0.218], ["O", 0.0144, 0.4111, 0.337], ["O", 0.9971, 0.0373, 0.7856], ["O", 0.706, 0.4313, 0.5898], ["Zr", 0.5961, 0.9956, 0.5329], ["O", 0.9807, 0.3962, 0.5833], ["O", 0.0627, 0.6497, 0.4018], ["Zr", 0.4256, 0.9288, 0.3303], ["N", 0.8303, 0.6191, 0.8764], ["Zr", 0.6548, 0.2563, 0.6319], ["N", 0.7387, 0.3843, 0.2903], ["O", 0.5442, 0.8709, 0.5996], ["Zr", 0.1707, 0.6045, 0.3499], ["N", 0.9741, 0.747, 0.5944], ["O", 0.2994, 0.1945, 0.8166], ["O", 0.3555, 0.0661, 0.4452], ["Zr", 0.1212, 0.8837, 0.299], ["O", 0.939, 0.9999, 0.6061], ["O", 0.7309, 0.4342, 0.3986], ["O", 0.0903, 0.769, 0.8174], ["O", 0.9536, 0.6918, 0.2935], ["N", 0.3548, 0.7902, 0.397], ["O", 0.5657, 0.0449, 0.6934], ["O", 0.2424, 0.5296, 0.462], ["O", 0.2229, 0.9975, 0.5866], ["Zr", 0.5558, 0.7083, 0.311], ["Zr", 0.8252, 0.2463, 0.3203], ["Zr", 0.9492, 0.1955, 0.5849], ["O", 0.7166, 0.0352, 0.8147], ["O", 0.539, 0.1334, 0.5665], ["Zr", 0.2883, 0.3573, 0.4802], ["Zr", 0.3623, 0.4089, 0.819], ["Zr", 0.7745, 0.5903, 0.3309], ["O", 0.4459, 0.4974, 0.4268], ["O", 0.6115, 0.784, 0.385], ["O", 0.1935, 0.9249, 0.3759], ["Zr", 0.773, 0.9185, 0.7776], ["Zr", 0.8171, 0.6064, 0.6523], ["O", 0.1632, 0.0893, 0.7014], ["O", 0.7616, 0.7843, 0.3078], ["Zr", 0.3588, 0.1037, 0.5268], ["O", 0.3399, 0.9001, 0.5164], ["Zr", 0.0507, 0.1337, 0.2782], ["N", 0.8246, 0.1084, 0.3779], ["O", 0.2999, 0.9839, 0.7465], ["O", 0.225, 0.7603, 0.2997], ["O", 0.0652, 0.2853, 0.5088], ["O", 0.52, 0.8553, 0.2853], ["O", 0.2479, 0.4821, 0.8459], ["O", 0.5928, 0.133, 0.3394], ["O", 0.829, 0.7611, 0.7931], ["O", 0.2402, 0.7999, 0.648], ["N", 0.0811, 0.9938, 0.2383], ["Zr", 0.5152, 0.2464, 0.2937], ["O", 0.4061, 0.4888, 0.5388], ["Zr", 0.7252, 0.5357, 0.7941], ["O", 0.0715, 0.6631, 0.5006], ["O", 0.8458, 0.7111, 0.3962], ["O", 0.0795, 0.8853, 0.4734], ["La", 0.7565, 0.2297, 0.7658], ["Zr", 0.8837, 0.582, 0.4468], ["O", 0.554, 0.5115, 0.3122], ["Zr", 0.0812, 0.4841, 0.5162], ["Zr", 0.0499, 0.8806, 0.7692], ["O", 0.3514, 0.0353, 0.2876], ["N", 0.8406, 0.0672, 0.7153], ["Zr", 0.2233, 0.8281, 0.4447], ["Zr", 0.8619, 0.1808, 0.4561], ["O", 0.9377, 0.002, 0.4424], ["Zr", 0.1444, 0.0518, 0.4224], ["N", 0.6168, 0.6284, 0.6134], ["O", 0.8553, 0.4553, 0.803], ["O", 0.0308, 0.3601, 0.7486], ["O", 0.5625, 0.5167, 0.8359], ["La", 0.1066, 0.5637, 0.812], ["Zr", 0.4418, 0.6829, 0.4365], ["La", 0.8882, 0.8709, 0.5253], ["O", 0.9042, 0.3936, 0.4668], ["O", 0.2347, 0.6287, 0.5688], ["O", 0.2438, 0.6727, 0.7398], ["Zr", 0.3578, 0.8638, 0.7111], ["O", 0.3534, 0.5801, 0.6517], ["O", 0.5261, 0.7834, 0.5031], ["O", 0.4447, 0.2659, 0.3661], ["N", 0.8013, 0.0551, 0.5215], ["O", 0.826, 0.4237, 0.6743], ["N", 0.9673, 0.7808, 0.6988], ["O", 0.0759, 0.2732, 0.6501], ["O", 0.4833, 0.244, 0.6621], ["Zr", 0.3556, 0.3905, 0.3551], ["O", 0.5807, 0.3026, 0.7696], ["Zr", 0.514, 0.5864, 0.6956], ["O", 0.6828, 0.5636, 0.7153], ["O", 0.7666, 0.6254, 0.4998], ["O", 0.2033, 0.2606, 0.4075], ["H", 0.5038, 0.3589, 0.1968], ["H", 0.7861, 0.4233, 0.255], ["H", 0.3707, 0.1972, 0.2041], ["H", 0.0468, 0.9423, 0.2037], ["H", 0.3114, 0.1353, 0.8413], ["H", 0.829, 0.546, 0.9009], ["H", 0.9324, 0.6919, 0.867], ["H", 0.7837, 0.6677, 0.8943]]}, "definitions": "The barrier for holes is the channel's valence edge less the insulator's, and that for electrons is the insulator's conduction edge less the channel's. By our own rule, the glass's valence edge passes over one filled level for every 20 anions, which in oxides usually puts it 0.2 to 0.7 eV under the highest, and with nitrogen can put it further. Its conduction edge passes over up to as many empty levels that are spread over fewer than ten atoms.", "run_times": ["r²SCAN and HSE06 on the channel in our DFT code, 2 runs (3 to 12 atoms): 22 to 28 s each on 16 vCPUs (AMD EPYC, Intel Xeon).", "melt, quench and vibrations of the glass with PET-MAD, 6 runs (108 atoms): 1,938 to 2,370 s each on 4 vCPUs (AMD EPYC).", "r²SCAN relaxation of the glass in our DFT code, 6 runs (108 atoms): 148 to 864 s each on 16 vCPUs (AMD EPYC, Intel Xeon).", "levels of the glass in our DFT code, once with HSE06 and twice with dielectric-dependent PBE0, 6 runs (108 atoms): 274 to 532 s each on 16 vCPUs (AMD EPYC, Intel Xeon).", "melt and quench of the film with PET-MAD, 16 runs (123 atoms): 1,666 to 1,966 s each on 4 vCPUs (AMD EPYC).", "relaxation of the sheet on the film with PET-MAD and D3, 16 runs (159 atoms): 408 to 501 s each on 4 vCPUs (AMD EPYC).", "r²SCAN+rVV10 relaxation of the stack in our DFT code, 16 runs (159 atoms): 70 to 209 s each on 16 vCPUs (AMD EPYC, Intel Xeon)."]}